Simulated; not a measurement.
{"material": "Sc on Ga₂AsSb(110)", "family": "semiconductors under one contact", "design": {"semiconductor": "Ga2AsSb", "face": "(110)", "contact": "Sc"}, "name": "Sc on Ga₂AsSb(110)", "semiconductor": "Ga2AsSb", "semiconductor_face": "(110)", "contact": "Sc", "contact_structure": "hcp", "contact_space_group": "P6_3/mmc", "spin": "none, so any magnetic order is left out", "terminating_element": null, "segregated_element": null, "method": "Periodic cells of alternating semiconductor and contact, each with two interfaces and its own orientation of the contact, which takes the strain. The learned potential PET-MAD chose each cell's endings and arrangement. Our DFT code then relaxed all but the semiconductor's middle in r²SCAN (PAW, 480 eV). A barrier joins r²SCAN's Fermi level to the bulk's HSE06 band edges through the electrostatic potential in that middle, with spin–orbit coupling in the valence edge. It and the interface energy are means of the cell's two interfaces. The interface energy is against the bulk semiconductor and the strained contact, whose strain energy is the learned potential's, at the chemical potentials given, which are in the middle of any range that is left free, and against the pure element for any added atoms. That with no reservoir has each cell at the potentials that favour it least, of those that the two crystals allow with the difference between the two mixed elements held as given. A relaxation has settled once its forces are under 0.12 eV/Å and the next step promises under 0.03 eV, or once they are under 0.35 eV/Å and two steps have gained under 0.03 eV.", "check_against_measurements": {"summary": "The calculated electron barriers were compared with 84 published values, for cleanly laid metals and a few silicides on 16 semiconductors, and their difference between two semiconductors under one contact was 0.42 eV off (root mean square), or 0.38 eV without two partly finished cases. Diamond, SiC, GaN and ZnO were then set aside, as their barriers had been 0.6 to 1.2 eV off in separate checks of changing the contact, and on the other eleven it was 0.30 eV off, against 0.58 eV for predicting none, with barriers that were 0.16 eV too low on average, and nearly 0.4 eV on ZnS, ZnTe and CdTe. The difference between two contacts on one III–V crystal was worse than predicting none, and so was that between two nitrides or other such compounds on Si or Ge. On Ge, counting a later comparison, six of the seven contacts that were calculated under 0.35 eV measure 0.49 to 0.60. The ordered alloys, InAs, GaSb, AlSb, AlP, BP, BAs, BeTe, CdSe, the polar faces of CdS, compound contacts on any of these but Si and Ge, hole barriers, interface energies and the effect of changing the face are unchecked.", "properties": {"electron barrier": {"bar": "missed, with an error in a change of 0.42 eV, against a bar of 0.40 and 1.50 for predicting no change, once two partly finished cases are counted", "least_change_taken_as_resolved": "0.45 eV"}}, "failed": {"a barrier's change between two contacts on one III–V crystal": "an error in a change of 0.22 eV, against a bar of 0.40 and 0.17 for predicting no change", "a barrier's change between two nitrides or other such compounds on Si or Ge": "an error in a change of 0.36 eV, against a bar of 0.40 and 0.26 for predicting no change"}}, "notes": ["arsenic's chemical potential is against its layers as r²SCAN relaxed them, which lie much further apart than in grey arsenic", "every interface is clean and at 0 K; the search lets the outer 3 to 4 Å of each crystal mix, which for a reactive metal can take up most or all of the contact, as that may be only 11 Å thick", "the search is short and can miss the lowest arrangement, and the barriers have no image lowering or band bending", "the k-mesh is shifted to leave out the zone's centre, so states at a band's very edge aren't sampled; a negative barrier means that the Fermi level lies in the band, and its size is rough", "VASP supplied the band edges' small steps from the k-mesh to the true extrema, and the spin–orbit shift", "the two mixed elements' chemical potentials differ as the energies of formation of GaAs and GaSb do, or as nearly as the contact allows", "Ga₂AsSb is an ordered crystal, which stands for the alloy with equal parts", "a parent compound's calculated gap is 0.2 to 0.4 eV too narrow, so this crystal's is probably narrower than the real alloy's"], "caution": "Some of these results are doubtful; see the notes after them.", "electron_barrier_eV": -0.1, "hole_barrier_eV": 0.51, "hse06_band_gap_eV": 0.41, "interface_energy_J_per_m2": -2.6, "interface_energy_with_no_reservoir_J_per_m2": -2.51, "values_are": "means over the cells", "cells_without_a_result": 0, "barrier_standard_error_eV": 0.16, "barrier_standard_error_is": "from these cells' scatter", "chemical_potentials_against_the_elements_eV": {"Ga": -0.2, "As": -0.63, "Sb": -0.2, "Sc": 0.0}, "cells": [{"contact_face": "(0001)", "contact_strains_percent": [2.4, 0.4], "area_angstrom2": 98.6, "formula": "As30Ga51Sb25Sc59", "electron_barrier_eV": 0.05, "hole_barrier_eV": 0.36, "interface_energy_J_per_m2": -2.7, "rough_electron_barriers_at_the_semiconductors_upper_and_lower_faces_from_the_field_in_its_middle_eV": [0.11, 0.0], "depth_of_the_deepest_atom_whose_bonding_differs_from_the_bulks_angstrom": 4.1, "k_mesh": [4, 2, 1], "largest_force_eV_per_angstrom": 0.059, "relaxation_settled": true, "thickest_mixed_layer_angstrom": 7.0, "contact_atoms": 59, "contact_atoms_over_3.6_angstrom_from_the_semiconductors": 11, "structure_from_the_learned_potential": {"lattice_angstrom": [[0.0, 5.905, 0.0], [-16.703, 0.0, 0.0], [6.684, 0.575, 40.609]], "species": ["Ga", "As", "Sc", "Sc", "Sc", "Sc", "Sc", "Sc", "Sc", "Sc", "Sc", "As", "Ga", "Ga", "Ga", "As", "As", "As", "Sc", "As", "Sc", "Sc", "Sc", "Sc", "Sc", "Sc", "Sc", "Sb", "Sb", "Ga", "Sc", "Ga", "Ga", "Ga", "Sb", "Sb", "As", "As", "As", "Ga", "As", "Ga", "Ga", "Ga", "Ga", "Ga", "Ga", "Ga", "Sb", "Sb", "Sb", "Sb", "As", "Ga", "As", "Ga", "As", "Ga", "As", "Ga", "Ga", "Sb", "Ga", "Sb", "Ga", "Sb", "Ga", "Sb", "As", "Ga", "As", "Ga", "As", "Ga", "As", "Ga", "Ga", "Sb", "Ga", "Sb", "Ga", "Sb", "Ga", "Sb", "As", "Ga", "As", "Ga", "As", "Ga", "As", "Ga", "Ga", "Sb", "Ga", "Sb", "Ga", "Sb", "Ga", "Sb", "As", "As", "Ga", "As", "Ga", "Ga", "As", "Ga", "Sc", "Ga", "Sb", "Ga", "Sb", "Ga", "Sb", "Ga", "Sb", "As", "Sc", "Sc", "Sc", "Sc", "Sc", "Sc", "Sc", "Sc", "Sc", "As", "Sc", "Sb", "As", "Ga", "Ga", "Ga", "As", "Sc", "Sc", "Sc", "Sc", "Sc", "Sc", "Sc", "Sc", "Sc", "Sc", "Sc", "Sc", "Sc", "Sc", "Sc", "Sc", "Sc", "Sc", "Sc", "Sc", "Sc", "Sc", "Sc", "Sc", "Sc", "Sc", "Sc", "Sc", "Sc", "Sc"], "cartesian_positions_angstrom": [[-1.661, 2.975, -18.813], [-5.288, 3.006, -17.593], [-11.656, 1.999, -16.997], [-9.385, 5.425, -17.466], [-8.121, 2.545, -17.238], [-16.17, 4.027, -17.372], [-6.157, 5.618, -17.186], [-15.091, 1.069, -16.9], [-12.54, 4.977, -16.612], [-2.926, 4.474, -16.711], [-2.859, 1.535, -16.631], [-0.582, 5.98, -15.697], [-10.292, 3.691, -15.35], [-14.361, 3.292, -15.483], [-7.839, 4.387, -15.254], [-13.072, 0.997, -14.914], [-7.892, 0.966, -15.118], [-4.546, 5.947, -15.119], [-5.538, 2.679, -14.877], [-2.845, 3.026, -14.398], [-10.404, 6.18, -14.202], [-0.257, 2.562, -13.951], [-14.944, 5.382, -13.718], [-2.333, 5.739, -13.637], [-12.295, 3.188, -13.456], [-8.713, 2.865, -13.191], [-6.29, 5.474, -13.188], [-6.192, 2.293, -11.926], [-14.68, 2.038, -11.987], [-8.752, 5.479, -11.704], [-3.473, 3.238, -11.823], [-12.816, 5.6, -11.726], [-0.514, 4.583, -11.755], [-3.973, 6.029, -11.421], [-10.705, 1.502, -11.492], [-1.39, 1.333, -11.278], [-12.603, 4.481, -9.418], [-8.428, 4.554, -9.386], [-4.109, 4.546, -9.351], [-14.588, 2.959, -9.484], [-16.58, 4.388, -9.333], [-6.298, 3.233, -9.423], [-10.509, 3.157, -9.354], [-1.93, 3.088, -9.258], [-12.54, 5.776, -7.304], [-8.387, 5.856, -7.273], [-16.659, 5.809, -7.293], [-4.179, 5.852, -7.234], [-6.272, 1.516, -7.395], [-14.59, 1.466, -7.338], [-10.48, 1.498, -7.318], [-2.067, 1.446, -7.263], [-12.527, 4.429, -5.22], [-14.615, 3.055, -5.22], [-8.351, 4.429, -5.22], [-10.439, 3.055, -5.22], [-4.176, 4.429, -5.22], [-6.264, 3.055, -5.22], [-16.703, 4.429, -5.22], [-2.088, 3.055, -5.22], [-12.527, 5.803, -3.132], [-14.615, 1.476, -3.132], [-8.351, 5.803, -3.132], [-10.439, 1.476, -3.132], [-4.176, 5.803, -3.132], [-6.264, 1.476, -3.132], [-16.703, 5.803, -3.132], [-2.088, 1.476, -3.132], [-12.527, 4.429, -1.044], [-14.615, 3.055, -1.044], [-8.351, 4.429, -1.044], [-10.439, 3.055, -1.044], [-4.176, 4.429, -1.044], [-6.264, 3.055, -1.044], [-16.703, 4.429, -1.044], [-2.088, 3.055, -1.044], [-12.527, 5.803, 1.044], [-14.615, 1.476, 1.044], [-8.351, 5.803, 1.044], [-10.439, 1.476, 1.044], [-4.176, 5.803, 1.044], [-6.264, 1.476, 1.044], [-16.703, 5.803, 1.044], [-2.088, 1.476, 1.044], [-12.527, 4.429, 3.132], [-14.615, 3.055, 3.132], [-8.351, 4.429, 3.132], [-10.439, 3.055, 3.132], [-4.176, 4.429, 3.132], [-6.264, 3.055, 3.132], [-16.703, 4.429, 3.132], [-2.088, 3.055, 3.132], [-12.527, 5.803, 5.22], [-14.615, 1.476, 5.22], [-8.351, 5.803, 5.22], [-10.439, 1.476, 5.22], [-4.176, 5.803, 5.22], [-6.264, 1.476, 5.22], [-16.703, 5.803, 5.22], [-2.088, 1.476, 5.22], [-8.275, 4.34, 7.179], [-12.644, 4.383, 7.216], [-10.459, 3.145, 7.233], [-4.181, 4.542, 7.39], [-1.995, 3.222, 7.317], [-14.851, 3.094, 7.262], [-16.712, 4.668, 7.454], [-6.238, 2.93, 7.525], [-4.735, 0.983, 8.678], [-12.71, 5.949, 9.078], [-10.475, 1.397, 9.186], [-8.512, 5.2, 9.377], [-14.89, 1.697, 9.591], [-3.742, 4.725, 10.391], [-2.334, 2.308, 10.073], [-1.663, 6.075, 12.253], [-7.005, 1.461, 10.678], [-11.943, 4.531, 11.048], [-9.568, 3.172, 11.309], [-14.632, 4.788, 11.226], [-9.637, 6.05, 11.613], [-6.515, 4.354, 11.86], [-4.366, 0.966, 11.893], [-12.694, 1.819, 11.582], [-16.291, 1.935, 12.098], [-2.851, 3.709, 12.833], [-7.524, 1.341, 13.593], [-8.756, 4.55, 13.615], [-11.863, 4.751, 13.696], [-10.67, 1.808, 13.692], [-5.139, 2.658, 13.98], [-14.349, 3.226, 13.627], [-14.288, 6.39, 13.554], [-5.099, 5.364, 14.025], [-1.665, 3.492, 15.329], [-16.532, 4.958, 14.065], [-7.081, 3.968, 15.595], [-12.837, 1.617, 15.642], [-2.684, 0.906, 14.881], [-16.124, 1.918, 15.524], [-4.099, 3.995, 16.206], [-9.399, 0.248, 15.819], [-10.372, 3.364, 16.281], [-5.711, 1.005, 16.24], [-13.76, 4.571, 16.104], [-14.854, 6.446, 18.322], [-12.38, 2.784, 18.76], [-0.927, 5.354, 17.29], [-15.485, 3.349, 18.369], [-3.661, 5.778, 18.614], [-2.018, 2.469, 17.876], [-7.001, 5.152, 18.478], [-5.342, 2.667, 18.807], [-11.521, 5.827, 18.23], [-8.277, 2.06, 17.961], [-13.796, 4.912, 20.778], [-11.2, 0.788, 21.497], [-0.235, 4.262, 20.728], [-14.429, 1.944, 21.109], [-3.366, 3.581, 20.921], [-1.138, 1.168, 20.492], [-6.789, 3.826, 21.435], [-5.008, 0.665, 21.108], [-9.606, 3.977, 20.02], [-8.1, 0.936, 20.826]]}, "structure_relaxed_in_r2scan": {"lattice_angstrom": [[0.0, 5.905, 0.0], [-16.703, 0.0, 0.0], [7.028, 0.416, 40.561]], "species": ["Ga", "As", "Sc", "Sc", "Sc", "Sc", "Sc", "Sc", "Sc", "Sc", "Sc", "As", "Ga", "Ga", "Ga", "As", "As", "As", "Sc", "As", "Sc", "Sc", "Sc", "Sc", "Sc", "Sc", "Sc", "Sb", "Sb", "Ga", "Sc", "Ga", "Ga", "Ga", "Sb", "Sb", "As", "As", "As", "Ga", "As", "Ga", "Ga", "Ga", "Ga", "Ga", "Ga", "Ga", "Sb", "Sb", "Sb", "Sb", "As", "Ga", "As", "Ga", "As", "Ga", "As", "Ga", "Ga", "Sb", "Ga", "Sb", "Ga", "Sb", "Ga", "Sb", "As", "Ga", "As", "Ga", "As", "Ga", "As", "Ga", "Ga", "Sb", "Ga", "Sb", "Ga", "Sb", "Ga", "Sb", "As", "Ga", "As", "Ga", "As", "Ga", "As", "Ga", "Ga", "Sb", "Ga", "Sb", "Ga", "Sb", "Ga", "Sb", "As", "As", "Ga", "As", "Ga", "Ga", "As", "Ga", "Sc", "Ga", "Sb", "Ga", "Sb", "Ga", "Sb", "Ga", "Sb", "As", "Sc", "Sc", "Sc", "Sc", "Sc", "Sc", "Sc", "Sc", "Sc", "As", "Sc", "Sb", "As", "Ga", "Ga", "Ga", "As", "Sc", "Sc", "Sc", "Sc", "Sc", "Sc", "Sc", "Sc", "Sc", "Sc", "Sc", "Sc", "Sc", "Sc", "Sc", "Sc", "Sc", "Sc", "Sc", "Sc", "Sc", "Sc", "Sc", "Sc", "Sc", "Sc", "Sc", "Sc", "Sc", "Sc"], "cartesian_positions_angstrom": [[-1.884, 3.135, -18.934], [-5.44, 3.153, -17.603], [-11.772, 2.037, -16.996], [-9.432, 5.47, -17.419], [-8.194, 2.635, -17.3], [-16.486, 3.718, -17.223], [-6.248, 5.766, -17.167], [-14.964, 0.81, -16.8], [-12.397, 4.955, -16.455], [-3.081, 4.62, -16.818], [-3.112, 1.673, -16.768], [-0.789, 6.171, -16.106], [-10.252, 3.658, -15.307], [-14.394, 3.345, -15.572], [-7.862, 4.456, -15.19], [-13.014, 0.959, -14.807], [-7.918, 1.067, -15.106], [-4.592, 6.043, -15.069], [-5.536, 2.788, -14.888], [-2.765, 3.113, -14.519], [-10.358, 6.15, -14.099], [-0.189, 2.446, -14.012], [-14.79, 5.284, -13.477], [-2.246, 5.73, -13.76], [-12.23, 3.221, -13.482], [-8.738, 2.929, -13.078], [-6.323, 5.59, -13.109], [-6.148, 2.432, -11.977], [-14.649, 2.137, -12.037], [-8.985, 5.403, -11.683], [-3.365, 3.119, -11.905], [-12.653, 5.597, -11.594], [-0.643, 4.455, -11.812], [-3.7, 5.909, -11.441], [-10.736, 1.586, -11.438], [-1.137, 1.338, -11.367], [-12.558, 4.464, -9.34], [-8.416, 4.565, -9.379], [-4.066, 4.519, -9.348], [-14.58, 2.983, -9.505], [-16.61, 4.384, -9.349], [-6.256, 3.273, -9.44], [-10.465, 3.145, -9.29], [-1.925, 3.024, -9.291], [-12.548, 5.794, -7.273], [-8.359, 5.856, -7.266], [-16.663, 5.797, -7.305], [-4.17, 5.847, -7.241], [-6.258, 1.534, -7.414], [-14.599, 1.483, -7.35], [-10.464, 1.471, -7.285], [-2.062, 1.433, -7.259], [-12.527, 4.429, -5.22], [-14.615, 3.055, -5.22], [-8.351, 4.429, -5.22], [-10.439, 3.055, -5.22], [-4.176, 4.429, -5.22], [-6.264, 3.055, -5.22], [-16.703, 4.429, -5.22], [-2.088, 3.055, -5.22], [-12.527, 5.803, -3.132], [-14.615, 1.476, -3.132], [-8.351, 5.803, -3.132], [-10.439, 1.476, -3.132], [-4.176, 5.803, -3.132], [-6.264, 1.476, -3.132], [-16.703, 5.803, -3.132], [-2.088, 1.476, -3.132], [-12.527, 4.429, -1.044], [-14.615, 3.055, -1.044], [-8.351, 4.429, -1.044], [-10.439, 3.055, -1.044], [-4.176, 4.429, -1.044], [-6.264, 3.055, -1.044], [-16.703, 4.429, -1.044], [-2.088, 3.055, -1.044], [-12.527, 5.803, 1.044], [-14.615, 1.476, 1.044], [-8.351, 5.803, 1.044], [-10.439, 1.476, 1.044], [-4.176, 5.803, 1.044], [-6.264, 1.476, 1.044], [-16.703, 5.803, 1.044], [-2.088, 1.476, 1.044], [-12.527, 4.429, 3.132], [-14.615, 3.055, 3.132], [-8.351, 4.429, 3.132], [-10.439, 3.055, 3.132], [-4.176, 4.429, 3.132], [-6.264, 3.055, 3.132], [-16.703, 4.429, 3.132], [-2.088, 3.055, 3.132], [-12.527, 5.803, 5.22], [-14.615, 1.476, 5.22], [-8.351, 5.803, 5.22], [-10.439, 1.476, 5.22], [-4.176, 5.803, 5.22], [-6.264, 1.476, 5.22], [-16.703, 5.803, 5.22], [-2.088, 1.476, 5.22], [-8.296, 4.337, 7.164], [-12.681, 4.375, 7.2], [-10.485, 3.164, 7.228], [-4.199, 4.518, 7.382], [-2.02, 3.188, 7.36], [-14.882, 3.071, 7.286], [-16.74, 4.665, 7.446], [-6.292, 2.902, 7.55], [-4.623, 1.055, 8.623], [-12.777, 5.962, 9.055], [-10.568, 1.446, 9.208], [-8.526, 5.272, 9.355], [-14.961, 1.697, 9.628], [-3.61, 4.781, 10.212], [-2.293, 2.271, 10.111], [-1.221, 5.528, 11.712], [-6.94, 1.484, 10.663], [-12.002, 4.592, 11.019], [-9.575, 3.198, 11.275], [-14.804, 4.908, 11.306], [-9.636, 6.088, 11.6], [-6.525, 4.431, 11.784], [-4.24, 0.89, 11.845], [-12.8, 1.911, 11.586], [-16.566, 2.009, 12.124], [-2.998, 3.805, 12.758], [-7.623, 1.429, 13.55], [-8.792, 4.534, 13.594], [-12.001, 4.795, 13.637], [-10.766, 1.833, 13.634], [-5.161, 2.614, 13.96], [-14.423, 3.222, 13.636], [-14.365, 6.497, 13.602], [-5.114, 5.386, 14.023], [-1.714, 3.433, 15.2], [-16.59, 4.966, 14.036], [-7.104, 4.029, 15.62], [-12.845, 1.736, 15.718], [-2.676, 0.863, 14.868], [-16.127, 1.908, 15.562], [-4.13, 3.961, 16.254], [-9.462, 0.306, 15.685], [-10.284, 3.418, 16.133], [-5.84, 1.052, 16.254], [-13.873, 4.672, 16.072], [-14.938, 6.434, 18.35], [-12.111, 2.637, 18.833], [-0.881, 5.228, 17.224], [-15.281, 3.306, 18.367], [-3.616, 5.813, 18.511], [-1.944, 2.383, 17.801], [-6.818, 5.182, 18.51], [-5.403, 2.584, 18.865], [-11.564, 5.638, 18.13], [-8.521, 1.935, 17.966], [-13.67, 4.939, 20.721], [-10.823, 0.817, 21.555], [-0.071, 4.264, 20.632], [-14.281, 1.929, 21.042], [-3.226, 3.552, 20.795], [-1.049, 1.164, 20.47], [-6.702, 4.108, 21.605], [-4.652, 0.562, 21.162], [-9.394, 4.15, 20.014], [-7.666, 1.217, 20.737]]}}, {"contact_face": "(0001)", "contact_strains_percent": [2.4, -5.9], "area_angstrom2": 74.0, "formula": "As23Ga36Sb18Sc55", "electron_barrier_eV": -0.26, "hole_barrier_eV": 0.67, "interface_energy_J_per_m2": -2.49, "depth_of_the_deepest_atom_whose_bonding_differs_from_the_bulks_angstrom": 4.2, "k_mesh": [4, 2, 1], "largest_force_eV_per_angstrom": 0.072, "relaxation_settled": true, "thickest_mixed_layer_angstrom": 5.3, "contact_atoms": 55, "contact_atoms_over_3.6_angstrom_from_the_semiconductors": 24, "structure_from_the_learned_potential": {"lattice_angstrom": [[0.0, 5.905, 0.0], [-12.527, 0.0, 0.0], [5.614, 0.275, 42.802]], "species": ["Sc", "Sc", "Sc", "Sc", "Sc", "Sc", "Sc", "Sc", "As", "As", "As", "Ga", "Sb", "Sc", "Sc", "Sc", "Sc", "Sc", "Sc", "Ga", "Sb", "Ga", "Sb", "Ga", "Ga", "Sc", "As", "As", "As", "Ga", "Ga", "Ga", "Sb", "Ga", "Ga", "Sb", "Sb", "As", "Ga", "As", "Ga", "As", "Ga", "Ga", "Sb", "Ga", "Sb", "Ga", "Sb", "As", "Ga", "As", "Ga", "As", "Ga", "Ga", "Sb", "Ga", "Sb", "Ga", "Sb", "As", "Ga", "As", "Ga", "As", "Ga", "Ga", "Sb", "Ga", "Sb", "Ga", "Sb", "As", "Ga", "As", "Ga", "Ga", "As", "Sc", "Ga", "Sb", "Sb", "Ga", "Ga", "Sb", "Sc", "As", "Sc", "Sc", "Sc", "Sc", "Sc", "As", "Sc", "Ga", "As", "As", "Ga", "As", "Sc", "Sc", "Sc", "Sc", "Sc", "Sc", "Sc", "Sc", "Sc", "Sc", "Sc", "Sc", "Sc", "Sc", "Sc", "Sc", "Sc", "Sc", "Sc", "Sc", "Sc", "Sc", "Sc", "Sc", "Sc", "Sc", "Sc", "Sc", "Sc", "Sc", "Sc", "Sc"], "cartesian_positions_angstrom": [[-2.103, 4.81, -16.77], [-0.094, 1.23, -16.633], [-5.041, 4.303, -16.737], [-8.156, 4.179, -16.584], [-3.014, 1.843, -16.673], [-11.425, 4.153, -16.628], [-9.644, 1.21, -16.51], [-6.338, 1.226, -16.13], [-3.972, 6.036, -14.9], [-6.385, 3.394, -14.647], [-8.272, 5.924, -14.543], [-1.17, 3.355, -14.73], [-11.298, 2.256, -14.14], [-1.5, 0.306, -13.802], [-3.847, 3.31, -13.706], [-10.703, 5.274, -13.631], [-8.425, 2.297, -13.373], [-7.033, 4.963, -12.279], [-0.374, 3.537, -11.9], [-4.087, 5.346, -11.744], [-6.006, 1.818, -11.695], [-9.636, 3.928, -11.403], [-2.472, 1.629, -11.432], [-12.312, 0.351, -11.323], [-11.032, 2.213, -10.163], [-8.27, 1.716, -9.805], [-8.064, 4.647, -9.513], [-0.05, 4.371, -9.377], [-4.072, 4.631, -9.276], [-5.952, 3.204, -9.384], [-2.185, 3.126, -9.242], [-8.399, 5.758, -7.288], [-10.445, 1.545, -7.513], [-12.47, 5.755, -7.31], [-4.179, 5.879, -7.204], [-6.298, 1.516, -7.322], [-2.04, 1.45, -7.271], [-8.351, 4.429, -5.22], [-10.439, 3.055, -5.22], [-4.176, 4.429, -5.22], [-6.264, 3.055, -5.22], [-12.527, 4.429, -5.22], [-2.088, 3.055, -5.22], [-8.351, 5.803, -3.132], [-10.439, 1.476, -3.132], [-4.176, 5.803, -3.132], [-6.264, 1.476, -3.132], [-12.527, 5.803, -3.132], [-2.088, 1.476, -3.132], [-8.351, 4.429, -1.044], [-10.439, 3.055, -1.044], [-4.176, 4.429, -1.044], [-6.264, 3.055, -1.044], [-12.527, 4.429, -1.044], [-2.088, 3.055, -1.044], [-8.351, 5.803, 1.044], [-10.439, 1.476, 1.044], [-4.176, 5.803, 1.044], [-6.264, 1.476, 1.044], [-12.527, 5.803, 1.044], [-2.088, 1.476, 1.044], [-8.351, 4.429, 3.132], [-10.439, 3.055, 3.132], [-4.176, 4.429, 3.132], [-6.264, 3.055, 3.132], [-12.527, 4.429, 3.132], [-2.088, 3.055, 3.132], [-8.351, 5.803, 5.22], [-10.439, 1.476, 5.22], [-4.176, 5.803, 5.22], [-6.264, 1.476, 5.22], [-12.527, 5.803, 5.22], [-2.088, 1.476, 5.22], [-8.42, 4.416, 7.191], [-1.956, 3.249, 7.292], [-4.199, 4.441, 7.336], [-6.321, 3.118, 7.293], [-10.574, 3.007, 7.357], [-12.522, 4.624, 7.412], [-3.598, 1.113, 8.11], [-8.296, 6.009, 9.024], [-10.668, 1.364, 9.527], [-6.108, 1.805, 9.599], [-1.546, 5.768, 9.842], [-3.932, 4.871, 10.061], [-1.898, 2.58, 10.005], [-11.596, 4.294, 10.164], [-8.904, 4.322, 10.698], [-6.329, 4.492, 11.412], [-8.395, 1.521, 11.542], [-4.232, 1.446, 11.842], [-12.39, 1.196, 11.954], [-2.152, 4.26, 12.376], [-12.082, 4.093, 12.906], [-9.382, 4.451, 13.202], [-6.512, 0.457, 13.508], [-2.131, 0.813, 13.412], [-4.524, 3.462, 13.568], [-7.027, 2.998, 13.576], [-10.217, 1.166, 13.599], [-3.922, 5.486, 15.154], [-11.796, 2.526, 15.282], [-0.737, 5.394, 15.246], [-2.535, 2.567, 15.39], [-8.61, 2.085, 15.563], [-7.088, 4.921, 15.767], [-5.574, 2.066, 15.772], [-10.25, 5.374, 15.89], [-5.522, 0.368, 18.293], [-4.009, 3.46, 18.161], [-8.652, 0.419, 18.298], [-7.138, 3.307, 18.333], [-11.886, 0.548, 18.109], [-10.264, 3.353, 18.163], [-2.47, 0.536, 18.002], [-0.868, 3.515, 17.995], [-5.562, 2.331, 20.883], [-3.965, 5.292, 20.864], [-8.724, 2.389, 20.832], [-7.105, 5.292, 20.874], [-11.884, 2.374, 20.768], [-10.305, 5.348, 20.745], [-2.44, 2.343, 20.813], [-0.886, 5.332, 20.8], [-5.534, 0.419, 23.578], [-4.061, 3.385, 23.583], [-8.685, 0.548, 23.372], [-7.25, 3.447, 23.567], [-11.783, 0.565, 23.527], [-10.35, 3.533, 23.36], [-2.37, 0.445, 23.612], [-0.919, 3.385, 23.518]]}, "structure_relaxed_in_r2scan": {"lattice_angstrom": [[0.0, 5.905, 0.0], [-12.527, 0.0, 0.0], [5.649, 0.333, 42.702]], "species": ["Sc", "Sc", "Sc", "Sc", "Sc", "Sc", "Sc", "Sc", "As", "As", "As", "Ga", "Sb", "Sc", "Sc", "Sc", "Sc", "Sc", "Sc", "Ga", "Sb", "Ga", "Sb", "Ga", "Ga", "Sc", "As", "As", "As", "Ga", "Ga", "Ga", "Sb", "Ga", "Ga", "Sb", "Sb", "As", "Ga", "As", "Ga", "As", "Ga", "Ga", "Sb", "Ga", "Sb", "Ga", "Sb", "As", "Ga", "As", "Ga", "As", "Ga", "Ga", "Sb", "Ga", "Sb", "Ga", "Sb", "As", "Ga", "As", "Ga", "As", "Ga", "Ga", "Sb", "Ga", "Sb", "Ga", "Sb", "As", "Ga", "As", "Ga", "Ga", "As", "Sc", "Ga", "Sb", "Sb", "Ga", "Ga", "Sb", "Sc", "As", "Sc", "Sc", "Sc", "Sc", "Sc", "As", "Sc", "Ga", "As", "As", "Ga", "As", "Sc", "Sc", "Sc", "Sc", "Sc", "Sc", "Sc", "Sc", "Sc", "Sc", "Sc", "Sc", "Sc", "Sc", "Sc", "Sc", "Sc", "Sc", "Sc", "Sc", "Sc", "Sc", "Sc", "Sc", "Sc", "Sc", "Sc", "Sc", "Sc", "Sc", "Sc", "Sc"], "cartesian_positions_angstrom": [[-2.16, 4.823, -16.708], [-0.142, 1.205, -16.648], [-5.108, 4.358, -16.712], [-8.322, 4.199, -16.458], [-3.04, 1.868, -16.689], [-11.508, 4.161, -16.617], [-9.687, 1.236, -16.501], [-6.346, 1.333, -16.044], [-4.02, 6.076, -14.871], [-6.474, 3.48, -14.563], [-8.292, 6.039, -14.509], [-1.258, 3.252, -14.725], [-11.342, 2.283, -14.186], [-1.553, 0.292, -13.79], [-3.904, 3.262, -13.691], [-10.703, 5.297, -13.633], [-8.543, 2.348, -13.296], [-7.005, 5.044, -12.339], [-0.479, 3.508, -11.93], [-3.969, 5.228, -11.696], [-5.969, 1.855, -11.715], [-9.633, 4.062, -11.345], [-2.558, 1.635, -11.41], [-12.414, 0.342, -11.367], [-10.964, 2.117, -10.326], [-8.236, 1.734, -9.838], [-7.994, 4.662, -9.542], [-0.006, 4.37, -9.413], [-4.028, 4.587, -9.232], [-5.922, 3.181, -9.368], [-2.129, 3.116, -9.227], [-8.394, 5.767, -7.307], [-10.43, 1.575, -7.548], [-12.432, 5.753, -7.326], [-4.156, 5.887, -7.2], [-6.289, 1.499, -7.305], [-2.002, 1.436, -7.256], [-8.351, 4.429, -5.22], [-10.439, 3.055, -5.22], [-4.176, 4.429, -5.22], [-6.264, 3.055, -5.22], [-12.527, 4.429, -5.22], [-2.088, 3.055, -5.22], [-8.351, 5.803, -3.132], [-10.439, 1.476, -3.132], [-4.176, 5.803, -3.132], [-6.264, 1.476, -3.132], [-12.527, 5.803, -3.132], [-2.088, 1.476, -3.132], [-8.351, 4.429, -1.044], [-10.439, 3.055, -1.044], [-4.176, 4.429, -1.044], [-6.264, 3.055, -1.044], [-12.527, 4.429, -1.044], [-2.088, 3.055, -1.044], [-8.351, 5.803, 1.044], [-10.439, 1.476, 1.044], [-4.176, 5.803, 1.044], [-6.264, 1.476, 1.044], [-12.527, 5.803, 1.044], [-2.088, 1.476, 1.044], [-8.351, 4.429, 3.132], [-10.439, 3.055, 3.132], [-4.176, 4.429, 3.132], [-6.264, 3.055, 3.132], [-12.527, 4.429, 3.132], [-2.088, 3.055, 3.132], [-8.351, 5.803, 5.22], [-10.439, 1.476, 5.22], [-4.176, 5.803, 5.22], [-6.264, 1.476, 5.22], [-12.527, 5.803, 5.22], [-2.088, 1.476, 5.22], [-8.4, 4.41, 7.194], [-1.93, 3.234, 7.326], [-4.17, 4.44, 7.301], [-6.287, 3.107, 7.312], [-10.561, 3.018, 7.342], [-12.462, 4.615, 7.389], [-3.607, 1.003, 8.265], [-8.386, 6.018, 9.041], [-10.746, 1.383, 9.526], [-6.103, 1.768, 9.626], [-1.732, 5.775, 10.037], [-4.005, 4.718, 10.226], [-1.879, 2.615, 10.05], [-11.732, 4.331, 10.182], [-9.032, 4.252, 10.639], [-6.468, 4.478, 11.345], [-8.404, 1.569, 11.547], [-4.27, 1.495, 11.926], [-12.444, 1.242, 12.014], [-2.16, 4.289, 12.508], [-12.071, 4.106, 12.957], [-9.35, 4.494, 13.2], [-6.577, 0.416, 13.53], [-2.166, 0.849, 13.495], [-4.563, 3.56, 13.603], [-7.007, 3.009, 13.557], [-10.236, 1.176, 13.587], [-3.865, 5.469, 15.285], [-11.771, 2.52, 15.338], [-0.732, 5.372, 15.26], [-2.51, 2.606, 15.456], [-8.608, 2.069, 15.534], [-7.039, 4.85, 15.812], [-5.603, 2.002, 15.748], [-10.241, 5.37, 15.91], [-5.484, 0.398, 18.344], [-4.007, 3.505, 18.168], [-8.608, 0.494, 18.292], [-7.115, 3.326, 18.411], [-11.862, 0.637, 18.122], [-10.223, 3.401, 18.157], [-2.436, 0.633, 18.06], [-0.86, 3.644, 18.03], [-5.56, 2.293, 20.878], [-3.924, 5.236, 20.884], [-8.768, 2.4, 20.827], [-7.097, 5.288, 20.83], [-11.898, 2.4, 20.724], [-10.292, 5.363, 20.661], [-2.441, 2.314, 20.793], [-0.866, 5.346, 20.79], [-5.506, 0.422, 23.476], [-4.07, 3.402, 23.534], [-8.666, 0.605, 23.288], [-7.259, 3.492, 23.436], [-11.745, 0.711, 23.432], [-10.389, 3.686, 23.289], [-2.331, 0.47, 23.587], [-0.959, 3.45, 23.475]]}}], "notes_on_the_results": {"notes": ["in cells 1 and 2 the two interfaces together are rich in the semiconductor's anions, as the search could choose among a face's endings and add atoms; a real contact with fewer to draw on could have another barrier", "at electron barriers under 0.19 eV the Fermi level is inside r²SCAN's own conduction band, whose electrons may hold the barrier up", "in all of its cells the two crystals have mixed, so the interface isn't abrupt: the barrier there is that of the mixed layer found, and not of the contact's own crystal and face, and the interface energy includes the heat of that reaction, as far as this thin cell and short search let it go", "the search could add or remove atoms at the chemical potentials given, as if from a reservoir, and the interface energy includes what that gained; had the two crystals been their only source, with pure elements left over or the alloy's proportions shifted, the same cells would give −2.51 J/m², or less if those elements reacted in turn", "in cell 1 the thin contact has sheared, changed its structure or lost its order, as most atoms in its middle have left its crystal's sites, and the interface energy includes what that gained"]}, "run_times": ["structure search with the learned potential PET-MAD, 4 runs (132 to 165 atoms): 713 to 907 s each on 16 vCPUs (AMD EPYC).", "r²SCAN relaxation in our DFT code (165 atoms): 300 s on 60 vCPUs (Intel Xeon).", "r²SCAN single point in our DFT code (165 atoms): 300 s on 60 vCPUs (AMD EPYC).", "r²SCAN relaxation in our DFT code (132 atoms): 330 s on 16 vCPUs (AMD EPYC).", "r²SCAN single point in our DFT code (132 atoms): 198 s on 16 vCPUs (AMD EPYC)."]}